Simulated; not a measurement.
{"material": "amorphous Dy₂Hf₂O₇ on GaN", "family": "amorphous insulators on GaN and silicon carbide", "design": {"channel": "GaN", "host": "Hf", "guest": "Dy", "share": 0.5, "nitrogen": 0}, "what": "one periodic stack of partly crystallised Dy₂Hf₂O₇ and GaN(0001), with two interfaces", "formula": "Dy18Ga120Hf18H18N120O72", "method": "Quenched from the melt with the learned potential PET-MAD, and partly relaxed in r²SCAN (our DFT code) with the channel's inner planes held. The barriers use this stack's line-up, HSE06 edges for the channel, and dielectric-dependent PBE0 edges for the vibrating glass. The channel is two mirrored halves, whose backs are capped with hydrogen and face each other across a gap.", "check_against_measurements": {"summary": "Barriers for holes were compared with 18 photoemission values from three groups, mostly of simple oxides on GaN. A change of insulator within one group's values was 0.63 eV off, against 1.03 eV for predicting no change, but among the metal oxides alone it was hardly better than predicting no change. Barriers for electrons failed the same check (1.6 eV off, no better than no change), and oxynitrides, the interface's own dipole and the other properties are unchecked.", "properties": {"barrier for holes": {"bar": "missed, with an error in a change of 0.63 eV, where 0.5 was allowed and predicting no change gives 1.03", "least_change_taken_as_resolved": "0.65 eV"}}, "failed": {"barrier for electrons": "an error in a change of 1.63 eV, against a bar of 0.50 and 1.60 for predicting no change"}}, "known_limit": "Against 12 measured cases on GaN and SiC, ten of this method's conduction edges were within about 0.8 eV, as often high as low. MgO's was about 3 eV too low, and that of an oxide of Al and Ti 1.5 eV too high. So a change in the barrier for electrons between insulators was no better than predicting none. Where our DFT code holds a lanthanide's 4f shell in the core, it uses pslibrary's PAW files with an added f projector. That projector was set by agreement with VASP, so a repeat in VASP isn't wholly independent.", "caveats": ["The learned potential treated Dy as Y. DFT has Dy with its 4f shell in the core, so the edges leave out any 4f levels.", "By our own rule, a cell is partly crystallised if its cations' strongest Bragg peak is over half a perfect crystal's. Glassy ones have 0.15 to 0.4 of it, and some lie between.", "The hybrid's gaps of these glasses can miss those of real films by about 2 eV either way. Silica's is 9.9 eV against a measured 8.9 (Afanas'ev and Stesmans, 2000), and MgO's barriers on GaN are 2.3 eV for holes and 0.1 for electrons, against a measured 1.2 and 2.8 (Supardan and colleagues, 2019)."], "against_photoemission": "This very pair wasn't compared. In the check's HfO₂ on GaN, the barrier for holes is 0.31 eV above the median of 2 series of measurements (whose values span 1.3 eV). This design may miss by another amount.", "quench_ps": 13.8, "partly_crystallised": true, "strongest_bragg_peak_of_the_cations": 0.725, "barriers_ev": {"electrons": 1.468, "holes": 1.449}, "r2scan_gap_at_one_k_point_ev": 2.197, "largest_force_left_ev_angstrom": 0.092, "structure_from_learned_potential": {"lattice_angstrom": [[9.567, 5.524, 0.0], [-9.567, 5.524, 0.0], [0.0, 0.0, 45.021]], "sites_fractional": [["Ga", 0.0045, 0.5054, 0.6225], ["Ga", 0.1682, 0.8449, 0.625], ["Ga", 0.0067, 0.013, 0.6217], ["Ga", 0.1707, 0.3405, 0.6246], ["Ga", 0.3412, 0.6725, 0.6232], ["Ga", 0.3358, 0.1724, 0.6218], ["Ga", 0.5076, 0.5027, 0.6242], ["Ga", 0.6766, 0.8339, 0.6239], ["Ga", 0.5052, 0.9986, 0.6211], ["Ga", 0.6657, 0.3302, 0.6243], ["Ga", 0.8375, 0.6689, 0.622], ["Ga", 0.8347, 0.1697, 0.6266], ["N", 0.1723, 0.676, 0.61], ["N", 0.3375, 0.0045, 0.6092], ["N", 0.1729, 0.1769, 0.608], ["N", 0.3385, 0.5035, 0.61], ["N", 0.5085, 0.8333, 0.6084], ["N", 0.5038, 0.3361, 0.6088], ["N", 0.6705, 0.6675, 0.6083], ["N", 0.8362, 0.0068, 0.6094], ["N", 0.6715, 0.169, 0.6091], ["N", 0.834, 0.4984, 0.6093], ["N", 0.0026, 0.8411, 0.6089], ["N", 0.0022, 0.3352, 0.6101], ["Ga", 0.1678, 0.6685, 0.5662], ["Ga", 0.3334, 0.0002, 0.5657], ["Ga", 0.1676, 0.1685, 0.5651], ["Ga", 0.334, 0.5, 0.5662], ["Ga", 0.5013, 0.8328, 0.5654], ["Ga", 0.5009, 0.3341, 0.5657], ["Ga", 0.6667, 0.6668, 0.5655], ["Ga", 0.8331, 0.0012, 0.566], ["Ga", 0.6683, 0.1676, 0.5659], ["Ga", 0.8329, 0.4992, 0.5658], ["Ga", 0.0007, 0.8344, 0.5656], ["Ga", 0.9999, 0.3326, 0.5664], ["N", 0.0, 0.5, 0.5513], ["N", 0.1667, 0.8333, 0.5513], ["N", 0.0, 0.0, 0.5513], ["N", 0.1667, 0.3333, 0.5513], ["N", 0.3333, 0.6667, 0.5513], ["N", 0.3333, 0.1667, 0.5513], ["N", 0.5, 0.5, 0.5513], ["N", 0.6667, 0.8333, 0.5513], ["N", 0.5, 0.0, 0.5513], ["N", 0.6667, 0.3333, 0.5513], ["N", 0.8333, 0.6667, 0.5513], ["N", 0.8333, 0.1667, 0.5513], ["Ga", 0.0, 0.5, 0.5078], ["Ga", 0.1667, 0.8333, 0.5078], ["Ga", 0.0, 0.0, 0.5078], ["Ga", 0.1667, 0.3333, 0.5078], ["Ga", 0.3333, 0.6667, 0.5078], ["Ga", 0.3333, 0.1667, 0.5078], ["Ga", 0.5, 0.5, 0.5078], ["Ga", 0.6667, 0.8333, 0.5078], ["Ga", 0.5, 0.0, 0.5078], ["Ga", 0.6667, 0.3333, 0.5078], ["Ga", 0.8333, 0.6667, 0.5078], ["Ga", 0.8333, 0.1667, 0.5078], ["N", 0.1667, 0.6667, 0.4936], ["N", 0.3333, 1.0, 0.4936], ["N", 0.1667, 0.1667, 0.4936], ["N", 0.3333, 0.5, 0.4936], ["N", 0.5, 0.8333, 0.4936], ["N", 0.5, 0.3333, 0.4936], ["N", 0.6667, 0.6667, 0.4936], ["N", 0.8333, 1.0, 0.4936], ["N", 0.6667, 0.1667, 0.4936], ["N", 0.8333, 0.5, 0.4936], ["N", 0.0, 0.8333, 0.4936], ["N", 1.0, 0.3333, 0.4936], ["Ga", 0.1667, 0.6667, 0.4501], ["Ga", 0.3333, 1.0, 0.4501], ["Ga", 0.1667, 0.1667, 0.4501], ["Ga", 0.3333, 0.5, 0.4501], ["Ga", 0.5, 0.8333, 0.4501], ["Ga", 0.5, 0.3333, 0.4501], ["Ga", 0.6667, 0.6667, 0.4501], ["Ga", 0.8333, 1.0, 0.4501], ["Ga", 0.6667, 0.1667, 0.4501], ["Ga", 0.8333, 0.5, 0.4501], ["Ga", 0.0, 0.8333, 0.4501], ["Ga", 1.0, 0.3333, 0.4501], ["N", 0.0, 0.5, 0.4359], ["N", 0.1667, 0.8333, 0.4359], ["N", 0.0, 0.0, 0.4359], ["N", 0.1667, 0.3333, 0.4359], ["N", 0.3333, 0.6667, 0.4359], ["N", 0.3333, 0.1667, 0.4359], ["N", 0.5, 0.5, 0.4359], ["N", 0.6667, 0.8333, 0.4359], ["N", 0.5, 0.0, 0.4359], ["N", 0.6667, 0.3333, 0.4359], ["N", 0.8333, 0.6667, 0.4359], ["N", 0.8333, 0.1667, 0.4359], ["Ga", 0.0, 0.5, 0.3925], ["Ga", 0.1667, 0.8333, 0.3925], ["Ga", 0.0, 0.0, 0.3925], ["Ga", 0.1667, 0.3333, 0.3925], ["Ga", 0.3333, 0.6667, 0.3925], ["Ga", 0.3333, 0.1667, 0.3925], ["Ga", 0.5, 0.5, 0.3925], ["Ga", 0.6667, 0.8333, 0.3925], ["Ga", 0.5, 0.0, 0.3925], ["Ga", 0.6667, 0.3333, 0.3925], ["Ga", 0.8333, 0.6667, 0.3925], ["Ga", 0.8333, 0.1667, 0.3925], ["N", 0.1667, 0.6667, 0.3782], ["N", 0.3333, 1.0, 0.3782], ["N", 0.1667, 0.1667, 0.3782], ["N", 0.3333, 0.5, 0.3782], ["N", 0.5, 0.8333, 0.3782], ["N", 0.5, 0.3333, 0.3782], ["N", 0.6667, 0.6667, 0.3782], ["N", 0.8333, 1.0, 0.3782], ["N", 0.6667, 0.1667, 0.3782], ["N", 0.8333, 0.5, 0.3782], ["N", 0.0, 0.8333, 0.3782], ["N", 1.0, 0.3333, 0.3782], ["H", 0.3333, 1.0, 0.3556], ["H", 0.1667, 0.1667, 0.3556], ["H", 0.3333, 0.5, 0.3556], ["H", 0.5, 0.8333, 0.3556], ["H", 0.6667, 0.6667, 0.3556], ["H", 0.6667, 0.1667, 0.3556], ["H", 0.8333, 0.5, 0.3556], ["H", 0.0, 0.8333, 0.3556], ["H", 1.0, 0.3333, 0.3556], ["Ga", 0.0023, 0.5021, 0.001], ["Ga", 0.1686, 0.8335, 0.0015], ["Ga", 0.0019, 0.9954, 0.9976], ["Ga", 0.1673, 0.334, 0.9984], ["Ga", 0.332, 0.6645, 0.9993], ["Ga", 0.3356, 0.1703, 0.9975], ["Ga", 0.4998, 0.4987, 0.9986], ["Ga", 0.674, 0.8302, 0.9982], ["Ga", 0.4999, 0.9988, 0.0079], ["Ga", 0.6647, 0.3313, 0.0006], ["Ga", 0.8308, 0.6571, 0.0009], ["Ga", 0.8369, 0.167, 0.0017], ["N", 0.1696, 0.6681, 0.0151], ["N", 0.3355, 0.0039, 0.0151], ["N", 0.1653, 0.165, 0.0126], ["N", 0.3334, 0.4994, 0.0141], ["N", 0.5046, 0.8319, 0.0128], ["N", 0.498, 0.3328, 0.0142], ["N", 0.6661, 0.6637, 0.0142], ["N", 0.8371, 0.9985, 0.0136], ["N", 0.6679, 0.1651, 0.015], ["N", 0.8329, 0.4944, 0.0154], ["N", 0.998, 0.8287, 0.0141], ["N", 0.0023, 0.3344, 0.0148], ["Ga", 0.1671, 0.6666, 0.0579], ["Ga", 0.332, 0.0013, 0.0586], ["Ga", 0.1662, 0.1666, 0.0564], ["Ga", 0.3333, 0.4992, 0.0571], ["Ga", 0.5007, 0.8308, 0.0579], ["Ga", 0.499, 0.3334, 0.0572], ["Ga", 0.6661, 0.6657, 0.0573], ["Ga", 0.8344, 0.9993, 0.0571], ["Ga", 0.6686, 0.1685, 0.0587], ["Ga", 0.8337, 0.4996, 0.0581], ["Ga", 0.9992, 0.833, 0.0574], ["Ga", 0.0015, 0.3342, 0.0577], ["N", 0.0, 0.5, 0.0719], ["N", 0.1667, 0.8333, 0.0719], ["N", 0.0, 0.0, 0.0719], ["N", 0.1667, 0.3333, 0.0719], ["N", 0.3333, 0.6667, 0.0719], ["N", 0.3333, 0.1667, 0.0719], ["N", 0.5, 0.5, 0.0719], ["N", 0.6667, 0.8333, 0.0719], ["N", 0.5, 0.0, 0.0719], ["N", 0.6667, 0.3333, 0.0719], ["N", 0.8333, 0.6667, 0.0719], ["N", 0.8333, 0.1667, 0.0719], ["Ga", 0.0, 0.5, 0.1154], ["Ga", 0.1667, 0.8333, 0.1154], ["Ga", 0.0, 0.0, 0.1154], ["Ga", 0.1667, 0.3333, 0.1154], ["Ga", 0.3333, 0.6667, 0.1154], ["Ga", 0.3333, 0.1667, 0.1154], ["Ga", 0.5, 0.5, 0.1154], ["Ga", 0.6667, 0.8333, 0.1154], ["Ga", 0.5, 0.0, 0.1154], ["Ga", 0.6667, 0.3333, 0.1154], ["Ga", 0.8333, 0.6667, 0.1154], ["Ga", 0.8333, 0.1667, 0.1154], ["N", 0.1667, 0.6667, 0.1296], ["N", 0.3333, 1.0, 0.1296], ["N", 0.1667, 0.1667, 0.1296], ["N", 0.3333, 0.5, 0.1296], ["N", 0.5, 0.8333, 0.1296], ["N", 0.5, 0.3333, 0.1296], ["N", 0.6667, 0.6667, 0.1296], ["N", 0.8333, 1.0, 0.1296], ["N", 0.6667, 0.1667, 0.1296], ["N", 0.8333, 0.5, 0.1296], ["N", 0.0, 0.8333, 0.1296], ["N", 1.0, 0.3333, 0.1296], ["Ga", 0.1667, 0.6667, 0.1731], ["Ga", 0.3333, 1.0, 0.1731], ["Ga", 0.1667, 0.1667, 0.1731], ["Ga", 0.3333, 0.5, 0.1731], ["Ga", 0.5, 0.8333, 0.1731], ["Ga", 0.5, 0.3333, 0.1731], ["Ga", 0.6667, 0.6667, 0.1731], ["Ga", 0.8333, 1.0, 0.1731], ["Ga", 0.6667, 0.1667, 0.1731], ["Ga", 0.8333, 0.5, 0.1731], ["Ga", 0.0, 0.8333, 0.1731], ["Ga", 1.0, 0.3333, 0.1731], ["N", 0.0, 0.5, 0.1873], ["N", 0.1667, 0.8333, 0.1873], ["N", 0.0, 0.0, 0.1873], ["N", 0.1667, 0.3333, 0.1873], ["N", 0.3333, 0.6667, 0.1873], ["N", 0.3333, 0.1667, 0.1873], ["N", 0.5, 0.5, 0.1873], ["N", 0.6667, 0.8333, 0.1873], ["N", 0.5, 0.0, 0.1873], ["N", 0.6667, 0.3333, 0.1873], ["N", 0.8333, 0.6667, 0.1873], ["N", 0.8333, 0.1667, 0.1873], ["Ga", 0.0, 0.5, 0.2308], ["Ga", 0.1667, 0.8333, 0.2308], ["Ga", 0.0, 0.0, 0.2308], ["Ga", 0.1667, 0.3333, 0.2308], ["Ga", 0.3333, 0.6667, 0.2308], ["Ga", 0.3333, 0.1667, 0.2308], ["Ga", 0.5, 0.5, 0.2308], ["Ga", 0.6667, 0.8333, 0.2308], ["Ga", 0.5, 0.0, 0.2308], ["Ga", 0.6667, 0.3333, 0.2308], ["Ga", 0.8333, 0.6667, 0.2308], ["Ga", 0.8333, 0.1667, 0.2308], ["N", 0.1667, 0.6667, 0.245], ["N", 0.3333, 1.0, 0.245], ["N", 0.1667, 0.1667, 0.245], ["N", 0.3333, 0.5, 0.245], ["N", 0.5, 0.8333, 0.245], ["N", 0.5, 0.3333, 0.245], ["N", 0.6667, 0.6667, 0.245], ["N", 0.8333, 1.0, 0.245], ["N", 0.6667, 0.1667, 0.245], ["N", 0.8333, 0.5, 0.245], ["N", 0.0, 0.8333, 0.245], ["N", 1.0, 0.3333, 0.245], ["H", 0.3333, 1.0, 0.2676], ["H", 0.1667, 0.1667, 0.2676], ["H", 0.3333, 0.5, 0.2676], ["H", 0.5, 0.8333, 0.2676], ["H", 0.6667, 0.6667, 0.2676], ["H", 0.6667, 0.1667, 0.2676], ["H", 0.8333, 0.5, 0.2676], ["H", 0.0, 0.8333, 0.2676], ["H", 1.0, 0.3333, 0.2676], ["O", 0.3455, 0.4216, 0.7796], ["Hf", 0.1691, 0.4242, 0.7535], ["Hf", 0.1885, 0.9958, 0.9335], ["Hf", 0.3441, 0.5155, 0.9339], ["Dy", 0.4696, 0.123, 0.6866], ["Dy", 0.9218, 0.2897, 0.8085], ["O", 0.0046, 0.9583, 0.9564], ["Dy", 0.2051, 0.9861, 0.7486], ["O", 0.1962, 0.8522, 0.9618], ["O", 0.2773, 0.3524, 0.7237], ["O", 0.9969, 0.2458, 0.7259], ["Dy", 0.1905, 0.7025, 0.6858], ["Hf", 0.8413, 0.782, 0.933], ["O", 0.0093, 0.7637, 0.9163], ["O", 0.5778, 0.3185, 0.8945], ["O", 0.03, 0.0533, 0.6621], ["O", 0.3582, 0.9485, 0.7784], ["O", 0.6447, 0.3171, 0.961], ["O", 0.848, 0.6687, 0.6625], ["O", 0.1469, 0.483, 0.9119], ["Hf", 0.4512, 0.6226, 0.8024], ["O", 0.2853, 0.9146, 0.9054], ["O", 0.7843, 0.3687, 0.8296], ["O", 0.4848, 0.9739, 0.7212], ["O", 0.9945, 0.9396, 0.7693], ["O", 0.1769, 0.3495, 0.6671], ["O", 0.3534, 0.6808, 0.6646], ["O", 0.4117, 0.6809, 0.9006], ["O", 0.8439, 0.3993, 0.9115], ["O", 0.6398, 0.3084, 0.6655], ["Dy", 0.9689, 0.5938, 0.7485], ["O", 0.0831, 0.2451, 0.7809], ["O", 0.1872, 0.7757, 0.7352], ["Dy", 0.7354, 0.0105, 0.9279], ["O", 0.8038, 0.6217, 0.9604], ["O", 0.023, 0.5132, 0.6635], ["Dy", 0.9712, 0.8616, 0.8135], ["O", 0.5606, 0.5012, 0.727], ["O", 0.8515, 0.4272, 0.7147], ["O", 0.1175, 0.0193, 0.8919], ["O", 0.3284, 0.6652, 0.9586], ["O", 0.5497, 0.8314, 0.782], ["O", 0.6981, 0.6144, 0.9077], ["Dy", 0.9125, 0.8608, 0.6875], ["Hf", 0.2236, 0.2666, 0.8145], ["Hf", 0.9396, 0.075, 0.752], ["O", 0.9049, 0.1942, 0.9022], ["O", 0.5191, 0.7621, 0.8397], ["Hf", 0.7074, 0.4478, 0.9287], ["O", 0.8106, 0.8993, 0.8991], ["O", 0.0908, 0.3231, 0.8409], ["O", 0.915, 0.7516, 0.8564], ["O", 0.0124, 0.446, 0.7727], ["O", 0.8479, 0.6906, 0.7238], ["O", 0.6272, 0.515, 0.8464], ["Dy", 0.7281, 0.2387, 0.8752], ["O", 0.4982, 0.7325, 0.7231], ["O", 0.1524, 0.5186, 0.7157], ["Hf", 0.6672, 0.9601, 0.8175], ["O", 0.5897, 0.3538, 0.7796], ["Hf", 0.1041, 0.8325, 0.8748], ["Dy", 0.1707, 0.6896, 0.9299], ["O", 0.5254, 0.5053, 0.665], ["Hf", 0.7168, 0.4859, 0.8095], ["Dy", 0.6827, 0.7157, 0.7462], ["Hf", 0.9796, 0.3448, 0.9353], ["Dy", 0.2352, 0.517, 0.8682], ["Hf", 0.4004, 0.8217, 0.7521], ["O", 0.0085, 0.5127, 0.9603], ["O", 0.3139, 0.1532, 0.9575], ["Dy", 0.7105, 0.5027, 0.6909], ["O", 0.8027, 0.0796, 0.7835], ["O", 0.833, 0.183, 0.6686], ["Dy", 0.4266, 0.8647, 0.8771], ["O", 0.162, 0.3572, 0.9575], ["O", 0.6018, 0.0369, 0.8982], ["O", 0.3264, 0.1765, 0.6636], ["O", 0.7913, 0.9296, 0.7249], ["O", 0.5143, 0.0192, 0.8343], ["O", 0.0838, 0.0809, 0.8296], ["O", 0.1624, 0.8608, 0.6661], ["Hf", 0.4643, 0.3714, 0.8696], ["O", 0.3392, 0.4051, 0.8954], ["Hf", 0.3678, 0.0548, 0.8152], ["Hf", 0.9593, 0.3538, 0.693], ["O", 0.6261, 0.6282, 0.7914], ["Dy", 0.966, 0.0857, 0.8678], ["Hf", 0.1885, 0.193, 0.689], ["O", 0.0781, 0.0404, 0.7186], ["Hf", 0.4342, 0.3351, 0.7529], ["O", 0.3013, 0.6223, 0.7737], ["O", 0.374, 0.2227, 0.8396], ["O", 0.715, 0.8393, 0.6643], ["O", 0.3703, 0.1716, 0.7245], ["O", 0.8419, 0.1772, 0.9611], ["O", 0.1847, 0.6956, 0.8721], ["Dy", 0.7002, 0.7257, 0.8659], ["O", 0.888, 0.637, 0.7904], ["O", 0.1942, 0.9087, 0.8328], ["O", 0.7998, 0.8955, 0.8323], ["O", 0.4823, 0.4997, 0.9582], ["Dy", 0.6309, 0.933, 0.693], ["O", 0.7976, 0.1277, 0.8439], ["O", 0.7113, 0.8375, 0.9578], ["Dy", 0.3916, 0.5405, 0.6931], ["O", 0.2956, 0.1561, 0.7842], ["O", 0.5138, 0.9872, 0.6614], ["O", 0.3635, 0.4689, 0.8356]]}, "structure_after_r2scan": {"lattice_angstrom": [[9.567, 5.524, 0.0], [-9.567, 5.524, 0.0], [0.0, 0.0, 45.021]], "sites_fractional": [["Ga", 0.0049, 0.506, 0.6229], ["Ga", 0.1757, 0.8475, 0.6246], ["Ga", 0.0035, 0.0075, 0.6213], ["Ga", 0.1677, 0.3382, 0.6243], ["Ga", 0.341, 0.6729, 0.6245], ["Ga", 0.3345, 0.1759, 0.6214], ["Ga", 0.5071, 0.5048, 0.6242], ["Ga", 0.6749, 0.8351, 0.6226], ["Ga", 0.51, 0.0016, 0.621], ["Ga", 0.6603, 0.3255, 0.6249], ["Ga", 0.8373, 0.6676, 0.623], ["Ga", 0.8366, 0.1727, 0.6243], ["N", 0.1742, 0.6769, 0.6103], ["N", 0.3422, 0.0099, 0.6092], ["N", 0.1687, 0.1744, 0.608], ["N", 0.3367, 0.5037, 0.6106], ["N", 0.506, 0.8326, 0.6084], ["N", 0.5026, 0.3382, 0.6085], ["N", 0.6719, 0.6685, 0.6083], ["N", 0.8363, 0.0065, 0.6087], ["N", 0.6724, 0.1705, 0.6081], ["N", 0.8322, 0.4966, 0.6102], ["N", 0.0052, 0.8385, 0.6095], ["N", 0.0047, 0.3391, 0.6091], ["Ga", 0.1682, 0.6684, 0.5663], ["Ga", 0.3343, 0.0012, 0.5657], ["Ga", 0.167, 0.1683, 0.5651], ["Ga", 0.3338, 0.5003, 0.5665], ["Ga", 0.5006, 0.8325, 0.5654], ["Ga", 0.501, 0.3345, 0.5656], ["Ga", 0.6671, 0.6666, 0.5655], ["Ga", 0.8331, 0.0012, 0.5656], ["Ga", 0.6681, 0.1681, 0.5654], ["Ga", 0.8324, 0.4987, 0.5663], ["Ga", 0.0007, 0.8336, 0.5659], ["Ga", 0.0006, 0.3337, 0.5659], ["N", 0.0, 0.5, 0.5513], ["N", 0.1667, 0.8333, 0.5513], ["N", 0.0, 0.0, 0.5513], ["N", 0.1667, 0.3333, 0.5513], ["N", 0.3333, 0.6667, 0.5513], ["N", 0.3333, 0.1667, 0.5513], ["N", 0.5, 0.5, 0.5513], ["N", 0.6667, 0.8333, 0.5513], ["N", 0.5, 0.0, 0.5513], ["N", 0.6667, 0.3333, 0.5513], ["N", 0.8333, 0.6667, 0.5513], ["N", 0.8333, 0.1667, 0.5513], ["Ga", 0.0, 0.5, 0.5078], ["Ga", 0.1667, 0.8333, 0.5078], ["Ga", 0.0, 0.0, 0.5078], ["Ga", 0.1667, 0.3333, 0.5078], ["Ga", 0.3333, 0.6667, 0.5078], ["Ga", 0.3333, 0.1667, 0.5078], ["Ga", 0.5, 0.5, 0.5078], ["Ga", 0.6667, 0.8333, 0.5078], ["Ga", 0.5, 0.0, 0.5078], ["Ga", 0.6667, 0.3333, 0.5078], ["Ga", 0.8333, 0.6667, 0.5078], ["Ga", 0.8333, 0.1667, 0.5078], ["N", 0.1667, 0.6667, 0.4936], ["N", 0.3333, 1.0, 0.4936], ["N", 0.1667, 0.1667, 0.4936], ["N", 0.3333, 0.5, 0.4936], ["N", 0.5, 0.8333, 0.4936], ["N", 0.5, 0.3333, 0.4936], ["N", 0.6667, 0.6667, 0.4936], ["N", 0.8333, 1.0, 0.4936], ["N", 0.6667, 0.1667, 0.4936], ["N", 0.8333, 0.5, 0.4936], ["N", 0.0, 0.8333, 0.4936], ["N", 1.0, 0.3333, 0.4936], ["Ga", 0.1667, 0.6667, 0.4501], ["Ga", 0.3333, 1.0, 0.4501], ["Ga", 0.1667, 0.1667, 0.4501], ["Ga", 0.3333, 0.5, 0.4501], ["Ga", 0.5, 0.8333, 0.4501], ["Ga", 0.5, 0.3333, 0.4501], ["Ga", 0.6667, 0.6667, 0.4501], ["Ga", 0.8333, 1.0, 0.4501], ["Ga", 0.6667, 0.1667, 0.4501], ["Ga", 0.8333, 0.5, 0.4501], ["Ga", 0.0, 0.8333, 0.4501], ["Ga", 1.0, 0.3333, 0.4501], ["N", 0.0, 0.5, 0.4359], ["N", 0.1667, 0.8333, 0.4359], ["N", 0.0, 0.0, 0.4359], ["N", 0.1667, 0.3333, 0.4359], ["N", 0.3333, 0.6667, 0.4359], ["N", 0.3333, 0.1667, 0.4359], ["N", 0.5, 0.5, 0.4359], ["N", 0.6667, 0.8333, 0.4359], ["N", 0.5, 0.0, 0.4359], ["N", 0.6667, 0.3333, 0.4359], ["N", 0.8333, 0.6667, 0.4359], ["N", 0.8333, 0.1667, 0.4359], ["Ga", 0.0, 0.5, 0.3925], ["Ga", 0.1667, 0.8333, 0.3925], ["Ga", 0.0, 0.0, 0.3925], ["Ga", 0.1667, 0.3333, 0.3925], ["Ga", 0.3333, 0.6667, 0.3925], ["Ga", 0.3333, 0.1667, 0.3925], ["Ga", 0.5, 0.5, 0.3925], ["Ga", 0.6667, 0.8333, 0.3925], ["Ga", 0.5, 0.0, 0.3925], ["Ga", 0.6667, 0.3333, 0.3925], ["Ga", 0.8333, 0.6667, 0.3925], ["Ga", 0.8333, 0.1667, 0.3925], ["N", 0.1667, 0.6667, 0.3782], ["N", 0.3333, 1.0, 0.3782], ["N", 0.1667, 0.1667, 0.3782], ["N", 0.3333, 0.5, 0.3782], ["N", 0.5, 0.8333, 0.3782], ["N", 0.5, 0.3333, 0.3782], ["N", 0.6667, 0.6667, 0.3782], ["N", 0.8333, 1.0, 0.3782], ["N", 0.6667, 0.1667, 0.3782], ["N", 0.8333, 0.5, 0.3782], ["N", 0.0, 0.8333, 0.3782], ["N", 1.0, 0.3333, 0.3782], ["H", 0.3333, 1.0, 0.3556], ["H", 0.1667, 0.1667, 0.3556], ["H", 0.3333, 0.5, 0.3556], ["H", 0.5, 0.8333, 0.3556], ["H", 0.6667, 0.6667, 0.3556], ["H", 0.6667, 0.1667, 0.3556], ["H", 0.8333, 0.5, 0.3556], ["H", 0.0, 0.8333, 0.3556], ["H", 1.0, 0.3333, 0.3556], ["Ga", 0.9968, 0.4984, 0.0006], ["Ga", 0.1641, 0.8301, 0.001], ["Ga", 0.9967, 0.9916, 0.9976], ["Ga", 0.1612, 0.3299, 0.9983], ["Ga", 0.326, 0.6606, 0.9991], ["Ga", 0.3304, 0.1667, 0.9971], ["Ga", 0.4941, 0.4953, 0.9982], ["Ga", 0.6689, 0.827, 0.9986], ["Ga", 0.4958, 0.997, 0.0077], ["Ga", 0.6596, 0.328, 0.0006], ["Ga", 0.8253, 0.6536, 0.0007], ["Ga", 0.8319, 0.163, 0.0017], ["N", 0.1643, 0.6646, 0.0149], ["N", 0.3307, 0.0007, 0.0147], ["N", 0.1606, 0.1617, 0.0125], ["N", 0.3283, 0.4961, 0.0139], ["N", 0.4992, 0.829, 0.0126], ["N", 0.4932, 0.3298, 0.014], ["N", 0.661, 0.6602, 0.0142], ["N", 0.8328, 0.9952, 0.0137], ["N", 0.6643, 0.1628, 0.0152], ["N", 0.8283, 0.4916, 0.0152], ["N", 0.9937, 0.8253, 0.0139], ["N", 0.9973, 0.3313, 0.0146], ["Ga", 0.1664, 0.6662, 0.0577], ["Ga", 0.3312, 0.001, 0.0583], ["Ga", 0.1655, 0.1662, 0.0563], ["Ga", 0.3326, 0.4987, 0.0569], ["Ga", 0.5001, 0.8305, 0.0578], ["Ga", 0.4983, 0.3331, 0.057], ["Ga", 0.6654, 0.6651, 0.0573], ["Ga", 0.8341, 0.999, 0.0571], ["Ga", 0.6682, 0.1683, 0.0587], ["Ga", 0.8331, 0.4993, 0.0579], ["Ga", 0.9985, 0.8324, 0.0572], ["Ga", 0.001, 0.3339, 0.0576], ["N", 0.0, 0.5, 0.0719], ["N", 0.1667, 0.8333, 0.0719], ["N", 0.0, 0.0, 0.0719], ["N", 0.1667, 0.3333, 0.0719], ["N", 0.3333, 0.6667, 0.0719], ["N", 0.3333, 0.1667, 0.0719], ["N", 0.5, 0.5, 0.0719], ["N", 0.6667, 0.8333, 0.0719], ["N", 0.5, 0.0, 0.0719], ["N", 0.6667, 0.3333, 0.0719], ["N", 0.8333, 0.6667, 0.0719], ["N", 0.8333, 0.1667, 0.0719], ["Ga", 0.0, 0.5, 0.1154], ["Ga", 0.1667, 0.8333, 0.1154], ["Ga", 0.0, 0.0, 0.1154], ["Ga", 0.1667, 0.3333, 0.1154], ["Ga", 0.3333, 0.6667, 0.1154], ["Ga", 0.3333, 0.1667, 0.1154], ["Ga", 0.5, 0.5, 0.1154], ["Ga", 0.6667, 0.8333, 0.1154], ["Ga", 0.5, 0.0, 0.1154], ["Ga", 0.6667, 0.3333, 0.1154], ["Ga", 0.8333, 0.6667, 0.1154], ["Ga", 0.8333, 0.1667, 0.1154], ["N", 0.1667, 0.6667, 0.1296], ["N", 0.3333, 1.0, 0.1296], ["N", 0.1667, 0.1667, 0.1296], ["N", 0.3333, 0.5, 0.1296], ["N", 0.5, 0.8333, 0.1296], ["N", 0.5, 0.3333, 0.1296], ["N", 0.6667, 0.6667, 0.1296], ["N", 0.8333, 1.0, 0.1296], ["N", 0.6667, 0.1667, 0.1296], ["N", 0.8333, 0.5, 0.1296], ["N", 0.0, 0.8333, 0.1296], ["N", 1.0, 0.3333, 0.1296], ["Ga", 0.1667, 0.6667, 0.1731], ["Ga", 0.3333, 1.0, 0.1731], ["Ga", 0.1667, 0.1667, 0.1731], ["Ga", 0.3333, 0.5, 0.1731], ["Ga", 0.5, 0.8333, 0.1731], ["Ga", 0.5, 0.3333, 0.1731], ["Ga", 0.6667, 0.6667, 0.1731], ["Ga", 0.8333, 1.0, 0.1731], ["Ga", 0.6667, 0.1667, 0.1731], ["Ga", 0.8333, 0.5, 0.1731], ["Ga", 0.0, 0.8333, 0.1731], ["Ga", 1.0, 0.3333, 0.1731], ["N", 0.0, 0.5, 0.1873], ["N", 0.1667, 0.8333, 0.1873], ["N", 0.0, 0.0, 0.1873], ["N", 0.1667, 0.3333, 0.1873], ["N", 0.3333, 0.6667, 0.1873], ["N", 0.3333, 0.1667, 0.1873], ["N", 0.5, 0.5, 0.1873], ["N", 0.6667, 0.8333, 0.1873], ["N", 0.5, 0.0, 0.1873], ["N", 0.6667, 0.3333, 0.1873], ["N", 0.8333, 0.6667, 0.1873], ["N", 0.8333, 0.1667, 0.1873], ["Ga", 0.0, 0.5, 0.2308], ["Ga", 0.1667, 0.8333, 0.2308], ["Ga", 0.0, 0.0, 0.2308], ["Ga", 0.1667, 0.3333, 0.2308], ["Ga", 0.3333, 0.6667, 0.2308], ["Ga", 0.3333, 0.1667, 0.2308], ["Ga", 0.5, 0.5, 0.2308], ["Ga", 0.6667, 0.8333, 0.2308], ["Ga", 0.5, 0.0, 0.2308], ["Ga", 0.6667, 0.3333, 0.2308], ["Ga", 0.8333, 0.6667, 0.2308], ["Ga", 0.8333, 0.1667, 0.2308], ["N", 0.1667, 0.6667, 0.245], ["N", 0.3333, 1.0, 0.245], ["N", 0.1667, 0.1667, 0.245], ["N", 0.3333, 0.5, 0.245], ["N", 0.5, 0.8333, 0.245], ["N", 0.5, 0.3333, 0.245], ["N", 0.6667, 0.6667, 0.245], ["N", 0.8333, 1.0, 0.245], ["N", 0.6667, 0.1667, 0.245], ["N", 0.8333, 0.5, 0.245], ["N", 0.0, 0.8333, 0.245], ["N", 1.0, 0.3333, 0.245], ["H", 0.3333, 1.0, 0.2676], ["H", 0.1667, 0.1667, 0.2676], ["H", 0.3333, 0.5, 0.2676], ["H", 0.5, 0.8333, 0.2676], ["H", 0.6667, 0.6667, 0.2676], ["H", 0.6667, 0.1667, 0.2676], ["H", 0.8333, 0.5, 0.2676], ["H", 0.0, 0.8333, 0.2676], ["H", 1.0, 0.3333, 0.2676], ["O", 0.3162, 0.4002, 0.7792], ["Hf", 0.1401, 0.4015, 0.7539], ["Hf", 0.1733, 0.9857, 0.9334], ["Hf", 0.3267, 0.5033, 0.934], ["Dy", 0.4222, 0.0829, 0.6835], ["Dy", 0.8924, 0.2691, 0.8084], ["O", 0.9911, 0.9501, 0.9565], ["Dy", 0.1666, 0.9603, 0.7485], ["O", 0.1862, 0.8434, 0.9611], ["O", 0.248, 0.324, 0.7244], ["O", 0.9714, 0.2319, 0.7257], ["Dy", 0.1908, 0.7055, 0.6892], ["Hf", 0.8254, 0.7727, 0.9331], ["O", 0.9941, 0.7551, 0.9169], ["O", 0.5577, 0.3056, 0.8946], ["O", 0.0146, 0.0285, 0.662], ["O", 0.3324, 0.9306, 0.7769], ["O", 0.6344, 0.3067, 0.9611], ["O", 0.8418, 0.6645, 0.6637], ["O", 0.1282, 0.4676, 0.9115], ["Hf", 0.4212, 0.5994, 0.8033], ["O", 0.2668, 0.9057, 0.9041], ["O", 0.7539, 0.3465, 0.8298], ["O", 0.3982, 0.8976, 0.7157], ["O", 0.9512, 0.9156, 0.7691], ["O", 0.1647, 0.3372, 0.667], ["O", 0.3612, 0.6849, 0.6668], ["O", 0.3881, 0.6703, 0.901], ["O", 0.8261, 0.3902, 0.9116], ["O", 0.6097, 0.29, 0.6649], ["Dy", 0.9298, 0.5707, 0.7493], ["O", 0.051, 0.2207, 0.7809], ["O", 0.1378, 0.7449, 0.7378], ["Dy", 0.7141, 0.9991, 0.9281], ["O", 0.7889, 0.6127, 0.9605], ["O", 0.0324, 0.5218, 0.6636], ["Dy", 0.9381, 0.84, 0.8136], ["O", 0.5311, 0.4732, 0.7266], ["O", 0.8389, 0.4216, 0.7122], ["O", 0.0971, 0.0082, 0.892], ["O", 0.3122, 0.6534, 0.9585], ["O", 0.518, 0.8072, 0.7821], ["O", 0.6833, 0.6053, 0.9083], ["Dy", 0.8721, 0.8478, 0.6892], ["Hf", 0.1927, 0.2452, 0.8144], ["Hf", 0.9034, 0.0549, 0.7511], ["O", 0.8791, 0.1819, 0.9019], ["O", 0.4878, 0.7391, 0.8401], ["Hf", 0.6871, 0.4358, 0.9286], ["O", 0.7872, 0.887, 0.8993], ["O", 0.0646, 0.306, 0.8407], ["O", 0.8895, 0.7423, 0.858], ["O", 0.9803, 0.4215, 0.7715], ["O", 0.8134, 0.6711, 0.7242], ["O", 0.6015, 0.4967, 0.8474], ["Dy", 0.7095, 0.2256, 0.8759], ["O", 0.4626, 0.6926, 0.7262], ["O", 0.1513, 0.5075, 0.7156], ["Hf", 0.6372, 0.9402, 0.8173], ["O", 0.5576, 0.3283, 0.7797], ["Hf", 0.0816, 0.8208, 0.8749], ["Dy", 0.1564, 0.6791, 0.9291], ["O", 0.5182, 0.5077, 0.6649], ["Hf", 0.6825, 0.4612, 0.8098], ["Dy", 0.6509, 0.6907, 0.7475], ["Hf", 0.9609, 0.3345, 0.935], ["Dy", 0.215, 0.5048, 0.8679], ["Hf", 0.3577, 0.7867, 0.7544], ["O", 0.9961, 0.5042, 0.9598], ["O", 0.3016, 0.1436, 0.9573], ["Dy", 0.6883, 0.4861, 0.6902], ["O", 0.7683, 0.0618, 0.7833], ["O", 0.8485, 0.2051, 0.6643], ["Dy", 0.4041, 0.8518, 0.8766], ["O", 0.1475, 0.3466, 0.9574], ["O", 0.5797, 0.0232, 0.8981], ["O", 0.3102, 0.1784, 0.6629], ["O", 0.7494, 0.9068, 0.7247], ["O", 0.4828, 0.9951, 0.8332], ["O", 0.0534, 0.0604, 0.8296], ["O", 0.2114, 0.8829, 0.6654], ["Hf", 0.4381, 0.3497, 0.8691], ["O", 0.326, 0.3993, 0.8951], ["Hf", 0.3383, 0.0337, 0.8143], ["Hf", 0.9557, 0.3541, 0.6921], ["O", 0.5946, 0.6024, 0.7925], ["Dy", 0.9364, 0.0664, 0.8677], ["Hf", 0.1632, 0.1733, 0.6888], ["O", 0.044, 0.0229, 0.7191], ["Hf", 0.401, 0.3068, 0.7522], ["O", 0.2635, 0.5981, 0.7767], ["O", 0.3484, 0.2014, 0.8388], ["O", 0.6988, 0.8334, 0.6631], ["O", 0.3374, 0.1404, 0.7239], ["O", 0.8288, 0.1666, 0.961], ["O", 0.1616, 0.682, 0.8728], ["Dy", 0.6719, 0.7084, 0.8669], ["O", 0.853, 0.6145, 0.7916], ["O", 0.1635, 0.8885, 0.8314], ["O", 0.7681, 0.8737, 0.8319], ["O", 0.4684, 0.4889, 0.9578], ["Dy", 0.5658, 0.8697, 0.692], ["O", 0.7691, 0.1065, 0.8439], ["O", 0.6974, 0.8292, 0.9581], ["Dy", 0.3665, 0.512, 0.6942], ["O", 0.2614, 0.1312, 0.7836], ["O", 0.5301, 0.9952, 0.661], ["O", 0.3368, 0.4449, 0.8356]]}, "definitions": "The barrier for holes is the channel's valence edge less the insulator's, and that for electrons is the insulator's conduction edge less the channel's. By our own rule, the glass's valence edge passes over one filled level for every 20 anions, which in oxides usually puts it 0.2 to 0.7 eV under the highest, and with nitrogen can put it further. Its conduction edge passes over up to as many empty levels that are spread over fewer than ten atoms.", "run_times": ["r²SCAN and HSE06 on the channel's crystal in our DFT code (4 atoms): 11 s on 16 vCPUs (Intel Xeon).", "melt, quench and vibrations of the glass with PET-MAD, 6 runs (99 atoms): 1,688 to 2,262 s each on 4 vCPUs (AMD EPYC).", "r²SCAN relaxation of the glass in our DFT code, 6 runs (99 atoms): 169 to 679 s each on 16 vCPUs (Intel Xeon).", "levels of the glass in our DFT code, once with HSE06 and twice with dielectric-dependent PBE0, 6 runs (99 atoms): 521 to 1,152 s each on 16 vCPUs (Intel Xeon).", "melt and quench of the insulator on the channel with PET-MAD, 10 runs (276 atoms): 483 to 1,301 s each on 16 vCPUs (AMD EPYC, Intel Xeon).", "r²SCAN relaxation of the stack in our DFT code, 10 runs (366 atoms): 375 to 997 s each on 16 vCPUs (Intel Xeon)."]}